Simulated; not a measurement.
{"film": "CoSi2", "face": "CoSi₂(110)", "precursor": "Co(Me-amd)2", "co_reactants": ["Si3H8"], "abbreviations": {"HMe-amd": "N,N'-dimethylacetamidine, C4H10N2", "Me-amd": "N,N'-dimethylacetamidinate, C4H9N2"}, "about": "A calculated cycle of thermal atomic layer deposition (ALD), in growth on one face of the film itself, so it says nothing of nucleation on another material. Its values are calculated, and use a measurement only where they say so. The precursor and the process may never have been tried, and volatility wasn't calculated. * marks an adsorbed species, (g) a gas and (s) a solid. Formulas show which atoms are joined, and no multiple bonds.", "caveat": "In rev-vdW-DF2's tests of this slab with Cl, CO and an adatom, a finer k-mesh than the energies' moved an energy of adsorption by up to 0.03 eV (1.8%), a wider cell (where the site was the same) by 0.02 eV (1.3%), and more held layers by 0.03 eV (1.8%), where the percentages are of those energies' mean size.", "series": ["Thermal ALD on CoSi₂(110) with Si3H8, in which the metal's precursor changes", "Thermal ALD on CoSi₂(110) from Co(Me-amd)2, in which the co-reactant changes", "Thermal ALD from Co(Me-amd)2 and Si3H8, in which the film or its face changes"], "conditions": "Co(Me-amd)2 at 10 Pa for 2 s, then Si3H8 at 100 Pa for 10 s, each followed by 5 s in vacuum.", "method": {"slab": "The slab was cut from the crystal at rev-vdW-DF2's lattice (a = 5.349 Å), and is 7.6 Å thick, with its lowest 60% of atoms held and Co and Si outermost. In rev-vdW-DF2 its surface energy is 16% above that of the lowest face that was tried, (111), at chemical potentials midway between those of the film's equilibria with its two neighbouring solids.", "dft": "Plane-wave PAW DFT in our DFT code. Each adsorbed fragment and each step was calculated alone on a slab about 11 to 14 Å wide. Learned potentials proposed poses and paths, and rev-vdW-DF2 gave the structures and the adsorbates' harmonic vibrations. r²SCAN+rVV10, optB88-vdW and RPBE are single points on those. optB88-vdW is close kin to rev-vdW-DF2, so their agreement shows little. RPBE has no dispersion, and can leave a molecule unbound on those structures, which acts as a false barrier to its landing, so its kinetics means little for bulky precursors.", "network": "The steps were listed by rule: the loss of each ligand, the scissions of small fragments, chosen transfers of H and of ligands, and the ways to volatile products. A step outside that list may be faster. A metal complex or silane that any of our cycles doses is taken only in the pose in which it lands, even where a step makes it on the face. Some have a form that is lower by 0.2 to about 2 eV, so such a step can be far too slow. A larger ligand breaks down only by the one or two routes that a rough search with the learned potential PET-MAD found easiest, and takes H in one order. That choice matters: for one Ru precursor, adding other cycles' carbon fragments cut the growth 7 to 600 times, and the precursor's own deposition thousands of times.", "rates": "Harmonic transition-state theory, on the adsorbates' own modes less a saddle's lowest, with those under 50 cm⁻¹ raised to that, and ideal gases with their full entropy. There's no tunnelling, and equivalent paths count once. Diffusion and a molecule's landing in its adsorbed state are assumed to have no barrier. An atom joins or leaves a solid, with no barrier, as a bare adatom. On a flat face a lone one usually lies well above the solid, so the last ligand may leave more easily at a real step or island. A metal atom can also do so with one of the face's O, as at a kink, and in a further run with one halogen. Either can give etching, which may or may not be real. Where DFT's layers of a compound film's own elements, or of Al or Zn, gather into islands, atoms also pass straight between those and the solids, which can speed etching as well as growth, though a step's values are a lone adatom's. Other atoms first have to leave theirs.", "simulation": "Our own mean-field rate equations, with 15 sites a nm² and nothing fitted to measurements, ran from the clean face for up to 100 cycles. Residues can go on building up for thousands, so even a growth that isn't marked as still changing may later fall, or stop. By-products never return, one with a metal, Si or B but no C or H leaves no faster than its vapour pressure in that functional allows (where it isn't also a reactant, and the calculated solids and 100 Pa of O2 can make it up; RPBE's is often many powers of ten above the others', and can give false etching), and the face keeps its structure. In a cycle, residues stay on top and block the face, and a solid that their chemical potentials favour is only noted. The precursor was also run by itself, on the steps that all its cycles on this face share, and once more with its metal's carbides, nitrides, oxides and phosphides free to grow and one atomic layer of the film within reach. Any carbon of its own can also become graphite, with no barrier, in a third such run, and in no other. In those three its own O, and its N except on a nitride, are crowded as its other fragments are. No other solid has a surface of its own, so the model can miss the growth of an oxide that ends a real window. The cycles ended sooner only where they repeated exactly, or were very slow to integrate. Any others are marked as still changing if their deposit varied by over 5% plus 0.005 atoms a nm² in the last 30, unless they swing. A swing's mean can depend on the time steps. The metal and each calculated compound of the film's two elements can grow, with no barrier to nucleation or to mixing, though a bare metal atom reaches a compound only through its pure solid, and one atomic layer of the earlier film can react in each cycle, or in the whole of a reactant's run by itself. Many windows rest on that depth. Si or B that nothing takes up stays adsorbed, so its dose limits itself by assumption. Bare foreign adatoms that are under 1e-20 a site name no solid, unless the face also holds islands of them, or bare carbon chains.", "crowding": "A fragment's binding weakens as in DFT's layers of it, or of one with the same two or more atoms other than H, and steeply beyond the densest, which a small cell can make too sharp for a large ligand. Any other, and NH3, is raised by the layer's spreading pressure times its van der Waals footprint, and if it's volatile by at most its binding. Any attraction in DFT's layers is left out, unless single atoms gather into islands. A gas with a calculated vapour pressure counts as volatile above 1e-4 Pa, a sharp switch that can itself start or stop the growth. Only this cycle's own layers lend their curves, so another cycle on this face may crowd the same fragment differently. A molecule that may lie on top of the layer takes almost no room, so one that evaporates slowly can pile up past a layer. A metal complex's saddle is raised as its reactants are, and any other by the mean of its two sides. There are no hydrogen bonds between unlike species, so NH3 and H2O are hindered too much. In 5678 of our rev-vdW-DF2 calculations of a fragment or a saddle in a layer of another, made after this rule was chosen, the mean rise was 0.52 eV, and 0.80 eV by this rule, whose mean error was 0.50 eV (77% of the rises' mean size). 40% of those layers were of O, CO, Cl or F, and 75% on pure metals. A full layer can jam, since a step's products need their whole size in it, which can give a false lack of growth. Growth can be very sensitive to those sizes: making one residue 7% smaller cut one cycle's a hundredfold, and giving fragments that differ only in H their own sizes, in place of one, moved some onsets by over 200 K, in several functionals alike. The model also assumes that H crowds only H, that bare metal atoms crowd only each other, that a co-reactant's own O, N, halogen, Si, B, Al or Zn species crowd only each other (but for O beside a halide or oxide precursor), and that all the rest crowd each other. In DFT's layers those groups do crowd each other. The assumption stands in for a real layer's defects and for reactions on top of it, so the groups' amounts can add up to more than a real face holds. One further run has a single group. Where a layer was calculated in two cells, and its lone fragment binds more strongly in the wider one than in the narrower, that gain is left out, as is any smaller repulsion."}, "checks_against_measurements": ["This model missed our pass mark against published processes (70% of each outcome right, and temperatures within 50 K, better than guessing their median and 75% in order). So did an earlier version, whose cases guided its changes. It ran at its own doses, on flat faces, and is fitted to no case, but wasn't built blind to any. Growth counted, self-limited or not, at any temperature that the paper tried, unless one foreign solid stayed favoured. The figures are rev-vdW-DF2's. Its new cases are too few for a pass. Of 6 processes that grew the metal, it grew it in 3, but all of those are just old cases with one more dose. In 6 that grew an oxide or a nitride, it grew no metal, but nothing else either. For 7 precursors, its temperatures of decomposition were a mean 219 K from the published ones (42% of the absolute temperature; +162 K with its sign), or 120 K (23%; +40 K) if their carbon can become graphite, against 85 K for guessing their median. Many of the published ones are only upper bounds, and one is disputed. On the old cases, which are no test of the changes, it grew the metal in 19 of the 24 that did (RPBE in 4, and rev-vdW-DF2 in 2 if every adsorbate crowds every other), and wrongly in 3 of the 11 that didn't. It was off by 78 K (16%; +58 K) in 18 lowest reported temperatures of growth, against 47 K for guessing, and by 267 K (50%; +255 K) in 8 of decomposition, or 126 K (24%; +37 K) with graphite, against 86 K. Temperatures outside 50 to 650 °C count as those ends, and without graphite 9 of the 15 precursors didn't decompose below 650 °C. Most of the processes that grew the metal burn the ligands of Ru, Rh or Ir, and none confirms the model's growth from a chloride, or of a silicide or an aluminide.", "The model also missed our pass mark on published processes for Co, Cu, Ni, Pt, W and four nitrides, with no silicide or aluminide among them. They were listed beforehand, but the model was then changed after runs on closely related cycles, and a few weren't calculated. In rev-vdW-DF2 it grew the metal in 13 of 15 that did (7 if every adsorbate crowds every other, and 4 in RPBE), though two of those were only a Cu precursor's own decomposition. The count stayed at 13 until more of nitrogen's steps were added, which made it 14, but that came after these results had been seen, so the gain is no test. It grew the metal in just 2 of 12 more that had been set aside as poorer tests. It grew a conducting nitride in 2 of 10 that did, and only from 450 °C. Of 28 that gave an oxide, another nitride or nothing, it wrongly grew the conductor in 11 (4 with that crowding), and nothing in 14. With O₂ or O₃ as the only co-reactant, all 12 processes of Co, Cu, Ni and W really gave oxides, but it gave the metal in 7. It was off by a mean 122 K (23% of the absolute temperature; +89 K with its sign) in 11 lowest reported temperatures of growth, most of all on the nitrides, against 79 K for guessing their median. In 11 temperatures of decomposition, many only bounds and none on Cu or Ni, it was off by 264 K (51%; +264 K), or 135 K (26%; +84 K) with graphite, against 66 K. Those figures count as 650 °C the 2 that didn't grow below that, and the 7 that didn't decompose (1 with graphite).", "Against the tabulated enthalpies of 26 whole reactions of 12 precursors (halides, carbonyls and RuO₄), for each molecule of precursor, the mean absolute error was 1.57 eV (47% of the mean size) in rev-vdW-DF2, 1.59 (47%) in r²SCAN+rVV10, 1.94 (57%) in optB88-vdW and 1.76 (52%) in RPBE. Every one was too far uphill in every method, so the methods' spread doesn't show this error. VASP repeated three of them in all but RPBE, and was a further 0.05 to 0.36 eV uphill (2% to 13% of the error). In rev-vdW-DF2, 93 differences between them of over 0.3 eV (5.1 on average) were 15% off, and 95% had the right sign. So rev-vdW-DF2 missed our pass mark (0.5 eV and 15%). For 3 that burn two precursors' ligands, the mean absolute error was 5.53 eV (8.9% of the mean size) in rev-vdW-DF2, 4.46 (7.1%) in r²SCAN+rVV10, 5.67 (9.1%) in optB88-vdW and 4.88 (7.8%) in RPBE. So rev-vdW-DF2 missed our pass mark (the same).", "Against 15 barriers of small molecules on Ru, Rh, Ir and NiAl, derived from measurements (three are those of functionals that match molecular beams, one of them RPBE), the mean absolute error was 0.41 eV (46% of the mean size) in rev-vdW-DF2, 0.50 (55%) in r²SCAN+rVV10, 0.35 (39%) in optB88-vdW and 0.16 (18%) in RPBE. On average rev-vdW-DF2 put the 7 from the gas 0.56 eV (77%) too low, the 5 splittings on the surface 0.29 eV (31%) too low and the 3 recombinations 0.28 eV (22%) too high. In rev-vdW-DF2, 29 differences between them of over 0.2 eV (0.87 on average) were 58% off, and 86% had the right sign. So rev-vdW-DF2 missed our pass mark (0.2 eV and 25%, with differences under 50% off and 85% right in sign). RPBE met it. Trends between faces are barely tested. No measured case had a halogen, a precursor or a large ligand, or was on Mo or a silicide.", "Against 9 binding energies of H, O and small molecules on Ru, Rh and Ir, derived from measurements, the mean absolute error was 0.33 eV (29% of the mean size) in rev-vdW-DF2, 0.49 (43%) in r²SCAN+rVV10, 0.33 (29%) in optB88-vdW and 0.29 (25%) in RPBE. In rev-vdW-DF2, all of them were too strong. RPBE's error is mostly that of NH₃ and two alkanes, which it binds too weakly or not at all. In rev-vdW-DF2, 7 differences between them of over 0.2 eV (0.61 on average) were 25% off, and 100% had the right sign. So rev-vdW-DF2 missed our pass mark (0.2 eV and 25%, with differences under 50% off and 85% right in sign). Trends between faces are barely tested. No measured case had a halogen, a precursor or a large ligand, or was on Mo or a compound."], "this_network": {"fragments": 73, "steps": {"with a saddle": 102, "with no saddle on their lowest proposed path": 4, "with an estimated top": 2, "dropped, since a fragment of theirs falls apart by itself": 1}, "layers": 16}, "how_steps_are_given": "Each functional's list is the reaction energy and the barrier (electronic, in eV), and log10 of the rate constant per second at 200, 300 and 400 °C. All are for the bare face, and count from reactants that lie apart, so crowding changes them. A rate is the constant times each reactant's coverage, and a landing's is for one site at its dose's pressure. The bonds and the prefactor are rev-vdW-DF2's, and the prefactor goes with the electronic barrier at 300 °C. The lists of fastest steps rank only scissions, chosen transfers and desorption, and not additions or most other reverse steps, which may be faster.", "cycle": {"simulation": "rev-vdW-DF2's at 400 °C", "outcome": "no growth of CoSi2, with solid C favoured", "route": "A closed route for one unit of film, which doesn't run at any useful rate. It's pieced together from the commonest steps in any of that simulation's cycles, with a preference for taking up a co-reactant and for ordinary by-products.", "net": {"reaction": "Co(Me-amd)2(g) + 2/3 Si3H8(g) → CoSi2(s) + 2 CH3CHNCH3(g) + 2 HCN(g) + 11/3 H2(g)", "electronic energy, and free energy at 200, 300 and 400 °C with each gas at 1 bar, in eV": {"rev-vdW-DF2": [0.79, -3.35, -4.09, -4.83], "r²SCAN+rVV10": [1.4, -2.75, -3.49, -4.23], "optB88-vdW": [1.05, -3.1, -3.84, -4.58], "RPBE": [0.38, -3.77, -4.51, -5.25]}, "agreement": "The functionals agree on the sign at 300 °C, where they differ by up to 1.02 eV, or 26% of its mean size.", "by_other_methods": {"about": "Enthalpy at 298 K, partly from measurement. The gases and the solid's free atoms are in each method, in Gaussians, with rev-vdW-DF2's vibrations. The atoms condense by their elements' measured enthalpies of sublimation (CRC Handbook, 2000), and a compound forms from its elements in rev-vdW-DF2. It has no spin–orbit coupling, whose lowering of a heavy atom would put deposition further downhill. No rate or simulation uses it. Against the tabulated enthalpies of 12 reductions of gaseous halides and oxides by H₂, the mean absolute error was 0.46 eV (20% of the mean size) in ωB97M-V, 0.55 (23%) in ωB97M(2) and 0.35 (15%) in CCSD(T). So ωB97M-V missed our pass mark (0.5 eV and 15%). On the 26 reactions by which the slabs' methods were checked, the mean absolute error was 0.72 eV (21% of the mean size) in ωB97M-V, 0.85 (25%) in ωB97M(2) and 0.32 (9.4%) in CCSD(T). On the 3 that burn ligands, the mean absolute error was 1.68 eV (2.7% of the mean size) in ωB97M-V, 1.68 (2.7%) in ωB97M(2) and 0.32 (2.1%) in CCSD(T) (on the 1 that gave a value). No scored case had Rh or Ir. The double hybrid ωB97M(2) can break down on Ni and Co complexes: it gives 4.0 eV for Ni(CO)4 → Ni + 4 CO, over twice CCSD(T)'s 1.9. No scored case had Co.", "enthalpy_at_25_°C_eV": {"ωB97M-V": 0.11, "ωB97M(2)": 0.08}}}, "doses": [{"dose": "Co(Me-amd)2", "sum": "Co(Me-amd)2(g) + 2 Si* → CoSi2(s) + 2 CH3CHNCH3(g) + 2 HCN(g) + H2(g)", "steps": [{"step": "Co(Me-amd)2(g) → Co(Me-amd)2*", "rev-vdW-DF2": [-3.51, 0.0, 3.7, 3.7, 3.7], "r²SCAN+rVV10": [-3.77, 0.0, 3.7, 3.7, 3.7], "optB88-vdW": [-3.5, 0.0, 3.7, 3.7, 3.7], "RPBE": [-0.51, 0.0, -3.4, -4.2, -4.7]}, {"step": "Co(Me-amd)2* → Co(Me-amd)* + Me-amd*", "note": "Its top is the highest of several saddles.", "rev-vdW-DF2": [-2.48, 0.5, 7.1, 8.0, 8.7], "r²SCAN+rVV10": [-2.49, 0.63, 5.7, 6.9, 7.7], "optB88-vdW": [-2.38, 0.57, 6.4, 7.4, 8.2], "RPBE": [-3.14, 0.63, 5.7, 6.8, 7.7], "bonds_at_the_saddle": "Co–N 1.96 Å", "log10_prefactor": 12.4}, {"step": "Co(Me-amd)* → Co* + Me-amd*", "rev-vdW-DF2": [-0.48, 0.48, 7.7, 8.6, 9.2], "r²SCAN+rVV10": [-0.48, 0.48, 7.8, 8.6, 9.2], "optB88-vdW": [-0.5, 0.49, 7.7, 8.6, 9.2], "RPBE": [-0.55, 0.59, 6.6, 7.7, 8.4], "bonds_at_the_saddle": "Co–N 2.36 Å", "log10_prefactor": 12.8}, {"step": "Me-amd* → CH3CNCH3* + CH3N*", "times": "2", "rev-vdW-DF2": [-0.64, 0.71, 5.5, 6.7, 7.5], "r²SCAN+rVV10": [-0.71, 0.72, 5.4, 6.6, 7.4], "optB88-vdW": [-0.73, 5.1, 6.4, 7.3], "RPBE": [-0.65, 1.02, 2.2, 4.0, 5.2], "bonds_at_the_saddle": "C–N 1.80 Å", "log10_prefactor": 12.9}, {"step": "CH3N* → CH2N* + H*", "times": "2", "rev-vdW-DF2": [0.74, 1.23, 0.5, 2.5, 3.9], "r²SCAN+rVV10": [0.7, 1.28, -0.1, 2.0, 3.5], "optB88-vdW": [0.77, 1.26, 0.1, 2.2, 3.6], "RPBE": [0.79, 1.41, -1.4, 0.9, 2.5], "bonds_at_the_saddle": "C–H 1.68 Å", "log10_prefactor": 13.3}, {"step": "CH2N* → HCN* + H*", "times": "2", "rev-vdW-DF2": [0.41, 1.13, 2.2, 4.1, 5.4], "r²SCAN+rVV10": [0.16, 1.13, 2.2, 4.1, 5.4], "optB88-vdW": [0.5, 1.18, 1.7, 3.6, 5.0], "RPBE": [0.56, 1.18, 1.7, 3.7, 5.0], "bonds_at_the_saddle": "C–H 1.62 Å", "log10_prefactor": 14.1}, {"step": "CH3CNCH3* + H* → CH3CHNCH3*", "times": "2", "rev-vdW-DF2": [0.12, 0.47, 8.0, 8.8, 9.4], "r²SCAN+rVV10": [0.23, 0.6, 6.6, 7.7, 8.4], "optB88-vdW": [0.08, 0.46, 8.1, 8.9, 9.5], "RPBE": [0.12, 0.45, 8.2, 9.0, 9.5], "bonds_at_the_saddle": "C–H 1.50 Å", "log10_prefactor": 13.0}, {"step": "CH3CHNCH3* → CH3CHNCH3(g)", "times": "2", "rev-vdW-DF2": [1.66, 1.66, 1.1, 4.0, 6.0], "r²SCAN+rVV10": [1.87, 1.87, -1.1, 2.2, 4.4], "optB88-vdW": [1.74, 1.74, 0.2, 3.3, 5.4], "RPBE": [0.61, 0.61, 12.3, 13.1, 13.1], "log10_prefactor": 18.6}, {"step": "HCN* → HCN(g)", "times": "2", "rev-vdW-DF2": [1.46, 1.46, 2.2, 4.8, 6.6], "r²SCAN+rVV10": [1.75, 1.75, -0.9, 2.2, 4.4], "optB88-vdW": [1.39, 1.39, 3.0, 5.4, 7.1], "RPBE": [0.78, 0.78, 9.4, 10.7, 11.7], "log10_prefactor": 17.6}, {"step": "2 H* → H2*", "rev-vdW-DF2": [0.13, 0.34, 10.7, 11.4, 11.8], "r²SCAN+rVV10": [0.29, 0.49, 9.2, 10.1, 10.7], "optB88-vdW": [0.09, 0.34, 10.7, 11.4, 11.8], "RPBE": [0.07, 0.31, 11.1, 11.7, 12.1], "bonds_at_the_saddle": "H–H 1.38 Å", "log10_prefactor": 14.4}, {"step": "H2* → H2(g)", "rev-vdW-DF2": [0.39, 0.39, 11.3, 11.8, 12.2], "r²SCAN+rVV10": [0.52, 0.52, 9.9, 10.7, 11.2], "optB88-vdW": [0.36, 0.36, 11.6, 12.1, 12.4], "RPBE": [0.22, 0.22, 13.0, 13.1, 13.1], "log10_prefactor": 15.3}, {"step": "Co* → Co(s)", "reaction_energy_eV": {"rev-vdW-DF2": 1.18, "r²SCAN+rVV10": 1.08, "optB88-vdW": 1.07, "RPBE": 1.26}}, {"step": "1/2 Co(s) + Si* → 1/2 CoSi2(s)", "times": "2", "reaction_energy_eV": {"rev-vdW-DF2": -0.68, "r²SCAN+rVV10": -0.55, "optB88-vdW": -0.61, "RPBE": -0.56}}]}, {"dose": "Si3H8", "sum": "2/3 Si3H8(g) → 8/3 H2(g) + 2 Si*", "steps": [{"step": "Si3H8(g) → SiH3SiHSiH2* + 2 H*", "times": "2/3", "note": "No minimum was found for Si3H8*, whose pieces stand for it.", "rev-vdW-DF2": [-2.39, 0.0, 4.9, 4.9, 4.8], "r²SCAN+rVV10": [-2.98, 0.0, 4.9, 4.9, 4.8], "optB88-vdW": [-2.16, 0.0, 4.9, 4.9, 4.8], "RPBE": [-1.23, 0.0, 4.9, 4.9, 4.8]}, {"step": "SiH3SiHSiH2* → SiH2SiH* + SiH3*", "times": "2/3", "rev-vdW-DF2": [-0.97, 0.06, 11.6, 11.7, 11.7], "r²SCAN+rVV10": [-1.22, 0.1, 11.2, 11.3, 11.4], "optB88-vdW": [-0.86, 0.07, 11.6, 11.7, 11.7], "RPBE": [-0.83, 0.11, 11.1, 11.3, 11.4], "bonds_at_the_saddle": "Si–Si 2.40 Å", "log10_prefactor": 12.2}, {"step": "SiH2SiH* → SiH2* + SiH*", "times": "2/3", "note": "Its lowest proposed path had no saddle. Any further barrier is the height of a pose on that path over the lowest one.", "rev-vdW-DF2": [0.08, 5.2, 6.6, 7.6], "r²SCAN+rVV10": [-0.08, 0.86, 4.1, 5.7, 6.9], "optB88-vdW": [0.24, 0.7, 5.8, 7.1, 8.0], "RPBE": [-0.01, 0.72, 5.6, 7.0, 7.9], "log10_prefactor": 13.3}, {"step": "SiH3* → SiH2* + H*", "times": "2/3", "rev-vdW-DF2": [0.03, 0.17, 11.9, 12.2, 12.4], "r²SCAN+rVV10": [-0.13, 0.16, 12.1, 12.3, 12.5], "optB88-vdW": [0.15, 0.2, 11.6, 11.9, 12.2], "RPBE": [0.06, 0.19, 11.7, 12.0, 12.3], "bonds_at_the_saddle": "Si–H 2.33 Å", "log10_prefactor": 13.7}, {"step": "SiH2* → SiH* + H*", "times": "4/3", "rev-vdW-DF2": [-0.36, 0.02, 12.9, 12.9, 12.9], "r²SCAN+rVV10": [-0.53, 0.0, 13.0, 13.1, 13.1], "optB88-vdW": [-0.28, 0.09, 12.2, 12.3, 12.4], "RPBE": [-0.4, 0.0, 13.0, 13.1, 13.1], "bonds_at_the_saddle": "Si–H 2.02 Å", "log10_prefactor": 13.1}, {"step": "SiH* → Si* + H*", "times": "2", "rev-vdW-DF2": [0.36, 0.63, 7.0, 8.1, 8.9], "r²SCAN+rVV10": [0.41, 0.77, 5.5, 6.9, 7.9], "optB88-vdW": [0.27, 0.56, 7.8, 8.8, 9.5], "RPBE": [0.41, 0.68, 6.4, 7.7, 8.5], "bonds_at_the_saddle": "Si–H 2.20 Å", "log10_prefactor": 13.7}, {"step": "2 H* → H2*", "times": "8/3", "values": "as above"}, {"step": "H2* → H2(g)", "times": "8/3", "values": "as above"}]}]}, "competing_reactions": {"fastest_steps_of_each_reactant_and_ligand": {"Co(Me-amd)2*": [{"step": "Co(Me-amd)2* → Co(Me-amd)* + Me-amd*", "values": "as above"}, {"step": "Co(Me-amd)2* → Co(CH3NC(CH3)NCH2)(Me-amd)* + H*", "rev-vdW-DF2": [-0.41, 0.98, 3.7, 5.3, 6.5], "r²SCAN+rVV10": [-0.5, 0.92, 4.4, 5.9, 7.0], "optB88-vdW": [-0.39, 1.15, 1.9, 3.9, 5.3], "RPBE": [-0.8, 1.04, 3.1, 4.8, 6.1], "bonds_at_the_saddle": "C–H 1.47 Å", "log10_prefactor": 14.0}, {"step": "Co(Me-amd)2* + H* → Co(Me-amd)* + HMe-amd*", "note": "Its top is the highest of several saddles.", "rev-vdW-DF2": [-2.24, 1.08, 2.1, 4.1, 5.5], "r²SCAN+rVV10": [-2.14, 1.28, 0.0, 2.3, 4.0], "optB88-vdW": [-2.19, 1.12, 1.7, 3.7, 5.2], "RPBE": [-2.82, 1.01, 2.8, 4.7, 6.0], "bonds_at_the_saddle": "Co–N 1.92 Å, N–H 1.41 Å", "log10_prefactor": 13.6}, {"step": "Co(Me-amd)2* → Co(Me-amd)2(g)", "rev-vdW-DF2": [3.51, 3.51, -11.8, -5.4, -1.0], "r²SCAN+rVV10": [3.77, 3.77, -14.6, -7.7, -2.9], "optB88-vdW": [3.5, 3.5, -11.7, -5.3, -0.9], "RPBE": [0.51, 0.51, 13.0, 13.1, 13.1], "log10_prefactor": 25.5}], "Me-amd*": [{"step": "Me-amd* → CH3CNCH3* + CH3N*", "values": "as above"}, {"step": "Me-amd* → CH3NC(CH3)NCH2* + H*", "rev-vdW-DF2": [-0.16, 0.96, 3.7, 5.2, 6.3], "r²SCAN+rVV10": [-0.31, 0.91, 4.3, 5.7, 6.7], "optB88-vdW": [-0.14, 1.04, 2.9, 4.6, 5.7], "RPBE": [-0.05, 1.08, 2.5, 4.2, 5.4], "bonds_at_the_saddle": "C–H 1.56 Å", "log10_prefactor": 13.7}]}, "the_precursor_alone": {"about": "One dose and purge of the precursor on the clean face at 400 °C, in rev-vdW-DF2's simulation.", "gases_given_off_less_taken_up_per_nm2": {"H2(g)": 21, "HCN(g)": 10, "C2H2(g)": 4.0, "Co(Me-amd)2(g)": -3.6, "CH3CHNCH3(g)": 0.11}, "left_on_each_nm2": {"Si*": 5.1, "CHCN*": 4.1, "Co*": 4.0, "C2*": 1.1, "N*": 0.065}, "one_of_its_routes": "Co(Me-amd)2(g) → Co* + C2H2(g) + 2 CHCN* + 2 HCN(g) + 6 H2(g)", "steps": [{"step": "Co(Me-amd)2(g) → Co(Me-amd)2*", "values": "as above"}, {"step": "Co(Me-amd)2* → Co(Me-amd)* + Me-amd*", "values": "as above"}, {"step": "Co(Me-amd)* → Co(CH3NC(CH3)NCH2)* + H*", "rev-vdW-DF2": [0.05, 0.8, 5.6, 6.9, 7.8], "r²SCAN+rVV10": [-0.08, 0.77, 6.0, 7.2, 8.0], "optB88-vdW": [0.08, 0.88, 4.8, 6.2, 7.2], "RPBE": [0.21, 0.88, 4.9, 6.3, 7.2], "bonds_at_the_saddle": "C–H 1.61 Å", "log10_prefactor": 14.0}, {"step": "Co(CH3NC(CH3)NCH2)* → Co* + CH3NC(CH3)NCH2*", "rev-vdW-DF2": [-0.69, 0.28, 10.5, 11.0, 11.3], "r²SCAN+rVV10": [-0.72, 0.27, 10.6, 11.0, 11.4], "optB88-vdW": [-0.71, 0.34, 9.9, 10.5, 10.9], "RPBE": [-0.81, 0.23, 11.0, 11.4, 11.7], "bonds_at_the_saddle": "Co–C 2.19 Å", "log10_prefactor": 13.4}, {"step": "CH3NC(CH3)NCH2* → CH3NC(CH3)NCH* + H*", "rev-vdW-DF2": [0.51, 0.9, 5.1, 6.5, 7.5], "r²SCAN+rVV10": [0.47, 0.87, 5.4, 6.8, 7.7], "optB88-vdW": [0.52, 0.99, 4.2, 5.7, 6.9], "RPBE": [0.68, 1.03, 3.7, 5.4, 6.6], "bonds_at_the_saddle": "C–H 1.69 Å", "log10_prefactor": 14.4}, {"step": "Me-amd* → CH3CNCH3* + CH3N*", "values": "as above"}, {"step": "CH3NC(CH3)NCH* → CH3CNCH* + CH3N*", "rev-vdW-DF2": [-0.24, 0.86, 4.4, 5.9, 6.9], "r²SCAN+rVV10": [-0.44, 0.81, 4.9, 6.3, 7.3], "optB88-vdW": [-0.2, 0.95, 3.5, 5.1, 6.3], "RPBE": [-0.31, 1.11, 1.7, 3.7, 5.0], "bonds_at_the_saddle": "C–N 2.01 Å", "log10_prefactor": 13.5}, {"step": "CH3CNCH3* → CH3CNCH2* + H*", "rev-vdW-DF2": [0.4, 1.13, 1.8, 3.7, 5.0], "r²SCAN+rVV10": [0.26, 1.1, 2.1, 3.9, 5.2], "optB88-vdW": [0.48, 1.23, 0.7, 2.8, 4.2], "RPBE": [0.57, 1.31, -0.2, 2.0, 3.6], "bonds_at_the_saddle": "C–H 1.58 Å", "log10_prefactor": 13.6}, {"step": "CH3CNCH2* → CH3CNCH* + H*", "rev-vdW-DF2": [0.36, 0.89, 5.0, 6.4, 7.5], "r²SCAN+rVV10": [0.16, 0.89, 5.0, 6.5, 7.5], "optB88-vdW": [0.43, 1.0, 3.9, 5.5, 6.6], "RPBE": [0.4, 1.08, 3.0, 4.8, 6.1], "bonds_at_the_saddle": "C–H 1.71 Å", "log10_prefactor": 14.3}, {"step": "CH3CNCH* → CH2CNCH* + H*", "times": "2", "rev-vdW-DF2": [0.28, 0.63, 7.3, 8.2, 8.9], "r²SCAN+rVV10": [0.24, 0.66, 7.0, 8.0, 8.7], "optB88-vdW": [0.33, 0.74, 6.1, 7.3, 8.1], "RPBE": [0.56, 0.92, 4.2, 5.7, 6.7], "bonds_at_the_saddle": "C–H 1.58 Å", "log10_prefactor": 13.8}, {"step": "CH2CNCH* → CH2CN* + CH*", "times": "2", "rev-vdW-DF2": [-0.04, 1.17, 1.3, 3.4, 4.9], "r²SCAN+rVV10": [-0.05, 1.26, 0.4, 2.6, 4.2], "optB88-vdW": [-0.16, 1.05, 2.5, 4.4, 5.8], "RPBE": [-0.16, 1.05, 2.5, 4.4, 5.8], "bonds_at_the_saddle": "C–N 2.25 Å", "log10_prefactor": 13.7}, {"step": "CH2CN* → CHCN* + H*", "times": "2", "rev-vdW-DF2": [0.22, 0.67, 7.5, 8.5, 9.2], "r²SCAN+rVV10": [-0.17, 0.48, 9.5, 10.2, 10.7], "optB88-vdW": [0.36, 0.86, 5.5, 6.8, 7.8], "RPBE": [0.29, 0.81, 6.0, 7.3, 8.2], "bonds_at_the_saddle": "C–H 1.75 Å", "log10_prefactor": 14.4}, {"step": "CH3N* → CH2N* + H*", "times": "2", "values": "as above"}, {"step": "CH2N* → HCN* + H*", "times": "2", "values": "as above"}, {"step": "HCN* → HCN(g)", "times": "2", "values": "as above"}, {"step": "2 CH* → C2H2*", "rev-vdW-DF2": [-0.26, 1.56, -3.1, -0.2, 1.8], "r²SCAN+rVV10": [-0.06, 1.95, -7.2, -3.6, -1.1], "optB88-vdW": [-0.27, 1.45, -2.0, 0.7, 2.6], "RPBE": [-0.19, 1.65, -4.1, -1.0, 1.1], "bonds_at_the_saddle": "C–C 2.54 Å", "log10_prefactor": 13.5}, {"step": "C2H2* → C2H2(g)", "rev-vdW-DF2": [2.65, 2.65, -10.1, -5.3, -2.0], "r²SCAN+rVV10": [3.03, 3.03, -14.1, -8.6, -4.8], "optB88-vdW": [2.56, 2.56, -9.1, -4.5, -1.3], "RPBE": [2.01, 2.01, -3.2, 0.3, 2.8], "log10_prefactor": 18.0}, {"step": "2 H* → H2*", "times": "6", "values": "as above"}, {"step": "H2* → H2(g)", "times": "6", "values": "as above"}]}, "by_thermodynamics": {"about": "Each reactant's most favourable overall reaction by itself or with the film, whatever its rate, among the calculated solids and this network's gases, by rev-vdW-DF2's free energy at 300 °C.", "Co(Me-amd)2": {"reaction": "12 CoSi2(s) + Co(Me-amd)2(g) → Si3N4(s) + 13 CoSi(s) + 8 SiC(s) + 9 H2(g)", "electronic energy, and free energy at 200, 300 and 400 °C with each gas at 1 bar, in eV": {"rev-vdW-DF2": [-10.96, -15.92, -16.57, -17.21], "r²SCAN+rVV10": [-11.09, -16.06, -16.7, -17.34], "optB88-vdW": [-11.5, -16.46, -17.11, -17.75], "RPBE": [-7.06, -12.03, -12.67, -13.31]}, "agreement": "The functionals agree on the sign at 300 °C, where they differ by up to 4.44 eV, or 28% of its mean size."}, "Si3H8": {"reaction": "Si3H8(g) → 3 Si(s) + 4 H2(g)", "electronic energy, and free energy at 200, 300 and 400 °C with each gas at 1 bar, in eV": {"rev-vdW-DF2": [-0.87, -2.29, -2.55, -2.82], "r²SCAN+rVV10": [-0.72, -2.15, -2.41, -2.68], "optB88-vdW": [-0.78, -2.2, -2.47, -2.74], "RPBE": [-0.21, -1.63, -1.89, -2.16]}, "agreement": "The functionals agree on the sign at 300 °C, where they differ by up to 0.66 eV, or 28% of its mean size."}}, "decomposition_in_the_gas": {"method": "Single points in Gaussian bases in our DFT code, on PBE0-D3(BJ) structures, for the single steps that a search with the learned potential OrbMol-v2 found likeliest. Saddles have transition-state theory's rates, and bonds that break without one a ceiling, from rejoining at every collision. The rates are for 10 Pa of the vapour in 100 Pa of N2, and are forward ones alone, so less is lost where the products rejoin. Surfaces, chains and routes of several steps aren't counted, and can be far faster. Against 5 measured rates of silanes' and aluminium alkyls' eliminations at high pressure, the rates were off by a mean factor of 18.1 in ωB97M-V, 19.8 in PBE0-D3(BJ) and 86.0 in r²SCAN-D4. As free-energy barriers, in ωB97M-V, 8 differences between them of over 0.2 eV (0.68 on average) were 29% off, and 100% had the right sign. So ωB97M-V missed our pass mark (tenfold, with differences under 50% off and 85% right in sign). No transition metal's rate was checked, nor the slowing at low pressure. These rates aren't in the simulation.", "Co(Me-amd)2": {"fastest_at_400_°C": "Co(Me-amd)2 → CoH(Me-amd) + CH3NC(CH3)NCH2", "log10 of a ceiling on the calculated channels' forward rate per second at 200, 300 and 400 °C": {"ωB97M-V": [-8.4, -3.3, 0.2], "PBE0-D3(BJ)": [-9.8, -4.4, -0.7], "r²SCAN-D4": [-8.3, -3.6, -0.1], "ωB97M(2)": [-9.2, -4.0, -0.3]}}, "Si3H8": {"fastest_at_400_°C": "Si3H8 → SiH3SiH + SiH4", "log10 of a ceiling on the calculated channels' forward rate per second at 200, 300 and 400 °C": {"ωB97M-V": [-6.4, -2.3, 0.6], "PBE0-D3(BJ)": [-8.8, -4.2, -1.2], "r²SCAN-D4": [-8.9, -4.2, -1.1], "ωB97M(2)": [-6.9, -2.7, 0.2], "CCSD(T)": [-7.0, -2.7, 0.2]}}}}, "simulated_growth": {"about": "Simulated every 25 °C. Growth is the metal's atoms a nm² in the last cycle, and counts from 0.15. It's unlimited, as in chemical vapour deposition, if it's over 30 or if a dose of the precursor by itself still deposits over a quarter as much after 200 to 1,900 s of it, on the shared steps, which lack any traps or routes that this cycle's add. That deposit may then still be changing, by tenfold or more. What one reactant deposits otherwise is named at about that share, and etching is a net loss of the metal. Such rates assume an endless supply of gas. Self-limited growth needn't be saturated, since the cycle may clear the residues that stop a reactant by itself. A window is where growth is self-limited, the metal's share of the deposit is within 9 at.% of the film's, the precursor doesn't go on depositing with its residues, and no foreign solid is named. One is named only if it's favoured at the end of every dose (in unlimited growth, of the precursor's), among the elements and the incomplete set of compounds, nearly all binary, that were calculated. The face also has to hold over one atom a nm² of each of its foreign elements, even if only in whole ligands, so a solid may be favoured within a window too. Of several, the one that gains most for each of its atoms is named, though another may be more stable. All four functionals put every checked deposition from a halide, a carbonyl or RuO4 too far uphill, by about half of its enthalpy's mean size, so a lack of growth, or etching, may be false even where they agree.", "doubt": "The precursor's carbon has no sink in the model's main runs, so any that stays shuts the face, and limits the growth by assumption. A lack of deposition by the precursor alone, or a window's upper end, is therefore no sign that it's stable. In the other limit, if its carbon can also become graphite with no barrier, which may be too easy, the precursor alone first goes on depositing at 350 °C in rev-vdW-DF2. Only bare C atoms and chains become graphite, so any other fragments can jam the face, and delay that by over 100 K. Each functional takes free Co(Me-amd)2 at its own lowest spin, with 1 unpaired electron in rev-vdW-DF2, but 3 in r²SCAN+rVV10. On the face they all began from rev-vdW-DF2's spin, so one that favours another may bind it too weakly, by up to several tenths of an eV.", "rev-vdW-DF2": {"outcomes": {"50 to 650 °C": "no growth of CoSi2, with solid C favoured"}, "°C": [100, 150, 200, 250, 300, 350, 400], "Co in a cycle": [0.019, 0, 0, 0, 0, 0.014, 0], "Si in a cycle": [0.038, 0.0051, 0, 0, 0.0086, 0.029, 0], "Co from the precursor alone, with no sink for its carbon": [0, 0, 0, 0, 0, 0.021, 0], "Co from the precursor alone, if its residues can form solids, and its carbon graphite, with no barrier": [0, 0, 0, 0, 0, 2.0, 3.4], "still_changing_in_the_last_cycle": "125, 175, 300 and 350 °C", "earlier_cycles_that_did_grow_where_the_last_doesn't,_if_ten_or_more": {"125 °C": 14}, "C left in broken ligands by its first dose": [22, 21, 23, 23, 23, 22, 10], "at_400_°C_where_the_cycles_give_no_growth": {"left_on_each_nm2": {"Si*": 15, "C2*": 6.4}, "most_limiting_step": "The face is still slowly filling with C, of which the doses remove less than they bring."}}, "r²SCAN+rVV10": {"outcomes": {"50 to 100 °C": "no growth of CoSi2, with solid Si3N4 favoured", "125 to 650 °C": "no growth of CoSi2, with solid C favoured"}, "°C": [100, 150, 200, 250, 300, 350, 400], "Co in a cycle": [0, 0, 0, 0, 0, 0, 0.0063], "Si in a cycle": [0, 0, 0, 0, 0, 0, 0.013], "Co from the precursor alone, with no sink for its carbon": [0, 0.0098, 0, 0, 0, 0, 0], "Co from the precursor alone, if its residues can form solids, and its carbon graphite, with no barrier": [0, 0.0098, 0, 0, 0, 0, 0.0099], "still_changing_in_the_last_cycle": "75 and 400 °C", "C left in broken ligands by its first dose": [26, 24, 21, 24, 22, 20, 17], "at_400_°C_where_the_cycles_give_no_growth": {"left_on_each_nm2": {"Si*": 15, "C2*": 4.7, "CHCN*": 1.0, "N*": 0.074}, "most_limiting_step": "None was confirmed. Making CN* + H* → HCN* ten times faster both ways raises the growth a few cycles later from 0.0057 to 0.015, the most of 29 tried that pile up no residue, but that gain fades. Over the last 20 of 200 more cycles the mean growth is 0.0003 with that haste, and 0.00057 without. No other step was followed so long."}}, "optB88-vdW": {"outcomes": {"50 to 650 °C": "no growth of CoSi2, with solid C favoured"}, "°C": [100, 150, 200, 250, 300, 350, 400], "Co in a cycle": [0.0062, 0.0063, 0, 0, 0.017, 0, 0], "Si in a cycle": [0.012, 0.013, 0, 0, 0.035, 0, 0], "Co from the precursor alone, with no sink for its carbon": [0.0058, 0.022, 0, 0, 0, 0.015, 0], "Co from the precursor alone, if its residues can form solids, and its carbon graphite, with no barrier": [0.0058, 0.022, 0, 0, 0.0051, 3.0, 5.6], "still_changing_in_the_last_cycle": "125 to 150 and 325 °C", "C left in broken ligands by its first dose": [23, 22, 20, 22, 23, 18, 6.2], "at_400_°C_where_the_cycles_give_no_growth": {"left_on_each_nm2": {"Si*": 15, "C2*": 6.5}, "most_limiting_step": "The face is still slowly filling with C, of which the doses remove less than they bring."}}, "RPBE": {"outcomes": {"50 to 650 °C": "no growth of CoSi2"}, "°C": [100, 150, 200, 250, 300, 350, 400], "Co in a cycle": [0, 0, 0, 0, 0, 0, 0], "Si in a cycle": [0.0089, 0, 0, 0, 0, 0, 0], "Co from the precursor alone, with no sink for its carbon": [0, 0, 0, 0, 0, 0, "etches all within reach"], "Co from the precursor alone, if its residues can form solids, and its carbon graphite, with no barrier": [0, 0, 0, 0, 0, 0, 0], "still_changing_in_the_last_cycle": "100 to 125 °C", "C left in broken ligands by its first dose": [0, 0, 0, 0, 0, 0, 0], "at_400_°C_where_the_cycles_give_no_growth": {"left_on_each_nm2": {"Si*": 15}, "most_limiting_step": "None was confirmed. Making Si3H8(g) → SiH3SiHSiH2* + 2 H* ten times faster both ways raises the growth a few cycles later from 0.00012 to 0.00085, the most of 9 tried that pile up no residue, but that gain fades. Over the last 20 of 200 more cycles the mean growth is 1e-05 with that haste, and 2.2e-05 without. No other step was followed so long."}}, "rev-vdW-DF2, if every adsorbate crowds every other": {"50 °C": "no growth of CoSi2, with solid Si3N4 favoured", "75 to 150 °C": "no growth of CoSi2, with solid C favoured", "175 °C": "no growth of CoSi2, with solid Si3N4 favoured", "200 to 300 °C": "no growth of CoSi2, with solid C favoured", "325 to 650 °C": "no growth of CoSi2"}}, "one_simulated_cycle": {"about": "Cycle 100 of rev-vdW-DF2's simulation at 400 °C, on each nm². Only the largest amounts are given.", "doses": [{"dose": "Co(Me-amd)2", "gases_given_off_less_taken_up": {}, "left_after_its_purge": {"Si*": 15, "C2*": 6.4}, "change_in_solids": {}}, {"dose": "Si3H8", "gases_given_off_less_taken_up": {}, "left_after_its_purge": {"Si*": 15, "C2*": 6.4}, "change_in_solids": {}}]}, "simulated_window_up_to_400_°C": {"rev-vdW-DF2": "none", "r²SCAN+rVV10": "none", "optB88-vdW": "none", "RPBE": "none", "agreement": "No functional has one.", "rev-vdW-DF2, if every adsorbate crowds every other": "none"}}